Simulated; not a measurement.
{"formula": "MgCdIn4S8", "space_group": "R3m", "property": "Bader charges", "method": {"name": "r²SCAN, with Bader's analysis of the density", "program": "our DFT code", "known_error": "In our tests on over 100 crystals, our DFT code's and VASP's mean charges of an element differed by 0.01 e in the median, and by about 0.3 e at most, in perchlorates, where our DFT code's match a calculation with all the electrons."}, "notes": ["Sites are numbered by element in the order of the structure's list, and are given only where an element's atoms differ by 0.05 e or more.", "A Bader charge is not an oxidation state: in a salt it's usually smaller, and in an alloy it also counts how the atoms share the space.", "Our own script averages the atoms' charges, and gives any maximum of the density on a bond between two like atoms of a non-metal or metalloid to those atoms.", "The remaining notes are on the crystal's structure and ground state.", "The gap in r²SCAN is typically 20 to 30% too narrow, by our tests."], "values": {"mean_charges_e": {"Mg": 1.7, "Cd": 0.96, "In": 1.45, "S": -1.06}, "charges_of_unlike_sites_e": {"In1": 1.38, "In2": 1.47, "S1": -0.99, "S2": -0.99, "S3": -1.09, "S4": -1.07}, "mean_basin_volumes_Å3": {"Mg": 5.7, "Cd": 20.6, "In": 16.3, "S": 28.4}}, "structure": {"cell": {"a": 7.692, "c": 18.664}, "sites": [["Mg", "3a", 0, 0, 0], ["Cd", "3a", 0, 0, 0.3787], ["In", "3a", 0, 0, 0.6176], ["In", "9b", 0.1711, 0.8289, 0.8295], ["S", "3a", 0, 0, 0.2412], ["S", "3a", 0, 0, 0.7536], ["S", "9b", 0.1528, 0.8472, 0.0829], ["S", "9b", 0.1797, 0.8203, 0.5783]], "relaxed_in": "r²SCAN", "starting_structure": "a calculated one from the Alexandria database"}, "ground_state": {"method": "r²SCAN", "program": "our DFT code", "energy_above_hull_meV_per_atom": 10, "magnetic_order": "none"}, "run_times": {"this_property": ["Our DFT code, r²SCAN single point with Bader charges (14 atoms, 5×5×5 k-mesh): 44 s on 4 vCPUs (Intel Xeon)."]}}